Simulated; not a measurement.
{"fragment": "SiClN(CH3)2", "formula": "SiC2H6NCl", "face": "NiSi₂(111)", "about": "Part of a network of reactions for the thermal atomic layer deposition of NiSi2 on itself. The slab was cut from the crystal at rev-vdW-DF2's lattice (a = 5.437 Å), and is 10.9 Å thick, with its lowest 50% of atoms held and Si outermost. In rev-vdW-DF2 it had the lowest surface energy of 18 endings of 9 low-index faces that aren't polar, each in its smallest cell, at chemical potentials midway between those of the film's equilibria with its two neighbouring solids. In rev-vdW-DF2's tests of this slab with Cl, CO and an adatom, a finer k-mesh than the energies' moved an energy of adsorption by up to 0.02 eV (2.5%), a wider cell (where the site was the same) by 0.009 eV (1.1%), and more held layers by 0.01 eV (1.2%), where the percentages are of those energies' mean size.", "method": "Plane-wave PAW DFT. rev-vdW-DF2 made the structures and vibrations, from starts that learned potentials proposed, and r²SCAN+rVV10, optB88-vdW and RPBE are single points on those structures. optB88-vdW is close kin to rev-vdW-DF2, so their agreement shows little, and RPBE has no dispersion, so it binds large fragments too weakly. A star marks what is adsorbed. Each fragment is alone in its cell on a clean face, where a film that grows is crowded and rough. Energies are electronic, with no zero-point energy unless they say so. The slab is Ni36Si72, with its lowest 54 atoms held, in a cell of 1.15 nm² by 27.5 Å, with a dipole correction. Its k-mesh is 2×2 shifted for structures and 3×3 shifted for energies, which are extrapolated from a Gaussian smearing of 0.2 eV. Each energy had a search for lower electronic states. rev-vdW-DF2's also tested for a magnet, and the other methods have spin only where it found one. Free molecules and solids were relaxed in rev-vdW-DF2 too, in cells and meshes of their own, and each method has one cutoff for them and the slab. Atoms count as bonded within 1.22 times the sum of their covalent radii plus 0.1 Å, and hollows of different stacking aren't told apart. Wavenumbers are with the slab held still, so by the reduced mass the stretch of a bond to one of its atoms is too low, by up to about half where that atom is much the lighter.", "search": "The learned potential PET-MAD relaxed 112 starts, which were made by docking it at random sites. It then tried 96 changes to the lowest. Another learned potential relaxed 144 more starts. DFT relaxed 2 of the proposed structures.", "known_errors": ["Against 9 binding energies of H, O and small molecules on Ru, Rh and Ir, derived from measurements, the mean absolute error was 0.33 eV (29% of the mean size) in rev-vdW-DF2, 0.49 (43%) in r²SCAN+rVV10, 0.33 (29%) in optB88-vdW and 0.29 (25%) in RPBE. In rev-vdW-DF2, all of them were too strong. RPBE's error is mostly that of NH₃ and two alkanes, which it binds too weakly or not at all. In rev-vdW-DF2, 7 differences between them of over 0.2 eV (0.61 on average) were 25% off, and 100% had the right sign. So rev-vdW-DF2 missed our pass mark (0.2 eV and 25%, with differences under 50% off and 85% right in sign). Trends between faces are barely tested. No measured case had a halogen, a precursor or a large ligand, or was on Mo or a compound.", "A random 75 early fragments were searched again, about three times as hard and from another seed. In rev-vdW-DF2 that found a state over 0.1 eV lower (3% of a mean formation energy) in 6 of them, by at most 0.8 eV. The larger ones among them had had about 50 to 65 starts on PET-MAD, where later ones have 112."], "first_starts_that_became_something_else_on_PET-MAD": {"SiN(CH3)2* + Cl*": 2}, "formation_energy_eV": {"reaction": "2 CH4(g) + NH3(g) + SiH4(g) + HCl(g) → SiClN(CH3)2* + 5 H2(g)", "rev-vdW-DF2": -0.27, "r²SCAN+rVV10": -0.16, "optB88-vdW": -0.3, "RPBE": 1.37, "range": "1.67 eV, 318% of their mean size (0.14 eV without RPBE)", "signs": "differ, but only by RPBE's"}, "in_rev-vdW-DF2": {"bonded": "N to 1 Si; Si to 1 Ni and 2 Si", "bonds_to_the_slab_Å": {"N5–Si(s)": [2.0], "Si10–Si(s)": [2.4, 2.4], "Si10–Ni(s)": [2.45]}, "own_bonds_Å": {"C1–N5": 1.49, "N5–C6": 1.49, "N5–Si10": 1.9, "Si10–Cl11": 2.12}, "bader_charge_e": -0.27, "bader_charges_e": {"C1": 0.27, "N5": -1.48, "C6": 0.27, "Si10": 1.2, "Cl11": -0.73}, "work_function_eV": {"clean": 4.74, "with_it": 4.29}, "d_band_centre_of_the_bonded_atoms_when_clean_eV": -2.67, "largest_move_of_a_slab_atom_Å": 0.25, "wavenumbers_cm-1": "71 73 95 126 190 192 212 230 240 267 348 356 448 501 522 861 988 1073 1091 1147 1198 1385 1412 1412 1427 1434 1446 2936 2938 3015 3016 3024 3024", "poses_and_their_eV_above_it_on_the_structures_mesh": [["N to 1 Si; Si to 1 Ni and 2 Si", 0.0], ["N to 1 Si; Si to 2 Si", 0.14]], "structure_Å": "C1 0.00 0.00 2.61; H2 -0.41 0.19 3.61; H3 0.97 -0.52 2.69; H4 0.16 0.96 2.09; N5 -0.96 -0.85 1.84; C6 -1.21 -2.10 2.61; H7 -0.27 -2.67 2.70; H8 -1.96 -2.72 2.09; H9 -1.59 -1.84 3.61; Si10 -2.57 0.08 1.43; Cl11 -3.29 0.50 3.38; Si(s) -0.30 -1.23 -0.01; Ni(s) -2.14 -0.17 -0.97; Si(s) -4.07 -1.23 0.09; Si(s) -2.19 2.03 0.09"}, "run_times": ["a search for a fragment's poses with the learned potential PET-MAD (119 atoms): 1,045 s on 16 vCPUs (AMD EPYC).", "relaxations with a learned potential, and not DFT (119 atoms): 30 s on one shared H100.", "rev-vdW-DF2 relaxation of a slab, 3 runs (108 to 119 atoms): 33 to 289 s each on 16 vCPUs (AMD EPYC, Intel Xeon).", "rev-vdW-DF2 single point on a slab, with a search for lower electronic states, 3 runs (108 to 119 atoms): 26 to 638 s each on 16 vCPUs (AMD EPYC, Intel Xeon).", "r²SCAN+rVV10 single point on a slab, with a search for lower electronic states, 2 runs (108 to 119 atoms): 128 to 164 s each on 16 vCPUs (AMD EPYC).", "optB88-vdW single point on a slab, with a search for lower electronic states, 2 runs (108 to 119 atoms): 47 to 58 s each on 16 vCPUs (AMD EPYC).", "RPBE single point on a slab, with a search for lower electronic states, 2 runs (108 to 119 atoms): 45 s each on 16 vCPUs (AMD EPYC).", "rev-vdW-DF2 force constants of an adsorbate by finite differences in the DFT code, 2 runs (119 atoms): 483 to 634 s each on 16 vCPUs (AMD EPYC)."]}